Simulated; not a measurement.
{"formula": "Nb5Te4", "space_group": "I4/m", "property": "relaxed structure and formation energy", "method": {"name": "r²SCAN", "program": "dft", "known_error": "On compounds other than oxides and halides in our tests, it missed measured formation enthalpies by 0.06 eV per atom and volumes by 1.6% on average. Its competing phases and elements may have used any of our builds. Put on one zero, their energies agreed within 0.13 meV per atom in nine of ten, but about one magnetic run in fifty ended in another state."}, "notes": ["A learned potential took the relaxation's first steps, and DFT finished it. No distortion of lower symmetry was looked for, except any that an order of spins or orbitals brings, so the crystal may be unstable against one.", "The values with spin–orbit coupling rest on a further run, with no atom moved. All the others leave it out.", "The hull is built from a list of measured and predicted phases of these elements, in the same method. Most of those were relaxed by a learned potential and then loosely by DFT, which in a few left the potential's cell as it was.", "In our tests the cohesive energies of 22 transition metals missed by 0.4 eV per atom on average, and a compound carries its elements' errors in proportion.", "The states at the Fermi level are averaged over about 0.1 eV.", "A label such as Nb1 counts that element's sites, in the structure's order.", "The formation energy is relative to bcc Nb and trigonal Te.", "A real form can lie above another if it is made at high pressure or temperature. DFT can also misrank two forms, as r²SCAN puts rutile above anatase, and hcp Co above bcc."], "values": {"formation_energy_eV_per_atom": -0.444, "energy_above_hull_meV_per_atom": 17, "cohesive_energy_eV_per_atom": 5.03, "band_gap_eV": 0.0, "states_at_fermi_level_per_eV_per_atom": 0.57, "unenhanced_sommerfeld_coefficient_mJ_per_K2_per_mol_of_atoms": 1.34, "density_g_per_cm3": 8.11, "volume_Å3_per_atom": 22.19, "magnetic_order": "none", "formation_energy_with_spin_orbit_eV_per_atom": -0.437, "band_gap_with_spin_orbit_eV": 0.0, "states_at_fermi_level_with_spin_orbit_per_eV_per_atom": 0.57, "dimensions_of_bonding": 3, "is_polar": false, "nearest_neighbours_Å": {"Nb–Te": 2.79, "Nb–Nb": 2.95}, "neighbours": {"Nb1": "8 Nb at 2.95 Å and 4 Te at 3.02 Å", "Nb2": "5 Te (1 at 2.79, 2 at 2.82 and 2 at 2.84 Å) and 6 Nb (2 at 2.95, 2 at 3.24 and 2 at 3.56 Å)", "Te": "6 Nb at 2.79 to 3.02 Å"}, "lowest_mixture_of_other_formulas": [{"formula": "Nb9Te8", "space_group": "P1", "share_of_atoms": 0.944, "formation_energy_eV_per_atom": -0.487, "structure_is_by_analogy": true}, {"formula": "Nb", "share_of_atoms": 0.056}], "energy_above_that_mixture_meV_per_atom": 15}, "measured": ["Measured at an unlisted temperature: a = 10.231 Å and c = 3.719 Å (Acta Chemica Scandinavica 17, 2560, 1963; COD 1522884). The relaxed volume is 2.6% larger. In the measured cell, the relaxed fractional coordinates put every atom within 0.06 Å of its measured place.", "Measured: volume 21.63 Å³/atom (diffraction)."], "structure": {"cell": {"a": 10.377, "c": 3.709}, "sites": [["Nb", "2a", 0, 0, 0], ["Nb", "8h", 0.3131, 0.382, 0], ["Te", "8h", 0.0624, 0.2844, 0]], "relaxed_in": "r²SCAN", "before_relaxation": {"source": "a measured one from the Crystallography Open Database", "space_group": "I4/m", "cell": {"a": 10.231, "c": 3.719}, "sites": [["Nb", "2a", 0, 0, 0], ["Nb", "8h", 0.31, 0.38, 0], ["Te", "8h", 0.06, 0.28, 0]]}}, "notes_on_the_results": {"notes": ["Through its 4 Te, Nb1 shares edges with 8 Nb, and corners with 4 Nb (Nb–Te–Nb 124°). Through its 5 Te, Nb2 shares edges with 8 Nb, and corners with 9 Nb (Nb–Te–Nb 121 to 138°).", "The crystal lies 17 meV per atom above another structure of this formula, one from the Materials Project in space group I4/m too, with much the same sites but 8% larger in volume. That structure has a formation energy of −0.461 eV per atom and 23.9 Å³ per atom, and is listed with 9 atoms in its primitive cell. On its own mesh of k-points, that structure's gap is zero in r²SCAN.", "No lower state came from starting with parallel or opposed spins."]}, "run_times": {"relaxation_and_ground_state": ["r²SCAN single point, 10 runs: from 6 s (9 atoms, 48 k-points, spin-polarised) to 51 s (18 atoms, 80 k-points, spin-polarised, light settings) on 4 vCPUs, summing to 3.6 min.", "r²SCAN single point, 2 runs (18 atoms, 96 k-points, spin-polarised, light settings): 28 to 30 s each on 16 vCPUs (Intel Xeon).", "r²SCAN relaxation (9 atoms, 180 k-points, 7 steps): 46 s on 4 vCPUs (Intel Xeon Platinum 8259CL).", "r²SCAN single point with band energies (9 atoms, 324 k-points, bands at 166 k-points): 30 s on 4 vCPUs (Intel Xeon Platinum 8488C).", "r²SCAN single point with density of states (9 atoms, 135 k-points, 1,080-point k-mesh for the density of states): 10 s on 16 vCPUs (AMD EPYC).", "r²SCAN+SOC single point with density of states (9 atoms, 135 k-points, 1,080-point k-mesh for the density of states): 22 s on 16 vCPUs (Intel Xeon).", "Together these used 43 vCPU-minutes."]}}